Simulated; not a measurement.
{"formula": "C6HF3N4", "space_group": "P2_12_12_1", "property": "Bader charges", "method": {"name": "r²SCAN+rVV10, with Bader's analysis of the density", "program": "our DFT code", "known_error": "In our tests on over 100 crystals, our DFT code's and VASP's mean charges of an element differed by 0.01 e in the median, and by about 0.3 e at most, in perchlorates, where our DFT code's match a calculation with all the electrons."}, "notes": ["Sites are numbered by element in the order of the structure's list, and are given only where an element's atoms differ by 0.05 e or more.", "A Bader charge is not an oxidation state: in a salt it's usually smaller, and in an alloy it also counts how the atoms share the space.", "Our own script averages the atoms' charges, and gives any maximum of the density on a bond between two like atoms of a non-metal or metalloid to those atoms.", "The remaining notes are on the crystal's structure and ground state.", "In a crystal of molecules, the gap in r²SCAN+rVV10 was typically 35 to 45% narrower than by G₀W₀ in our tests."], "structure": {"cell": {"a": 6.168, "b": 7.752, "c": 14.514}, "sites": [["C", "4a", 0.0648, 0.0677, 0.29], ["C", "4a", 0.0855, 0.4808, 0.0832], ["C", "4a", 0.0903, 0.3254, 0.5936], ["C", "4a", 0.1209, 0.3853, 0.0027], ["C", "4a", 0.2088, 0.6099, 0.1247], ["C", "4a", 0.2315, 0.0878, 0.2157], ["H", "4a", 0.2069, 0.8654, 0.3711], ["N", "4a", 0.0775, 0.7771, 0.9307], ["N", "4a", 0.0875, 0.956, 0.3601], ["N", "4a", 0.1114, 0.6631, 0.2039], ["N", "4a", 0.1528, 0.3053, 0.9369], ["F", "4a", 0.0992, 0.0155, 0.7312], ["F", "4a", 0.1504, 0.0515, 0.1321], ["F", "4a", 0.1966, 0.7489, 0.7131]], "relaxed_in": "r²SCAN+rVV10", "starting_structure": "a measured one from the Crystallography Open Database"}, "values": {"mean_charges_e": {"C": 1.07, "H": 0.56, "N": -1.24, "F": -0.67}, "charges_of_unlike_sites_e": {"C1": 1.18, "C2": 0.62, "C3": 0.98, "C4": 1.0, "C5": 0.68, "C6": 1.94, "N1": -1.23, "N2": -1.31, "N3": -1.16, "N4": -1.26}, "mean_basin_volumes_Å3": {"C": 7.6, "H": 2.3, "N": 18.6, "F": 14.9}}, "ground_state": {"method": "r²SCAN+rVV10", "program": "our DFT code", "energy_above_hull_meV_per_atom": 300, "magnetic_order": "none"}, "notes_on_the_results": {"notes": ["The basins leave out 3% of the cell, where the density is under 0.001 electrons per bohr³.", "The remaining notes are on the crystal's structure and ground state.", "Its volume ends 5% smaller than in the measured structure from which it began. The calculation leaves out thermal and zero-point expansion."]}, "run_times": {"this_property": ["Our DFT code, r²SCAN+rVV10 single point with Bader charges (56 atoms, 60 k-points): 66 s on 16 vCPUs (Intel Xeon)."]}}